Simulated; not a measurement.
{"formula": "C12H14Cl2N2Pd", "space_group": "P-1", "property": "relaxed structure and formation energy", "method": {"name": "r²SCAN+rVV10", "program": "dft", "known_error": "On molecular and organic crystals with hydrogen in our tests, none with a Hubbard U, it put 14 formation energies 0.1 eV per atom below their measured enthalpies, and made volumes 5% too small, on average. Its competing phases and elements may have used any of our builds. Put on one zero, their energies agreed within 0.13 meV per atom in nine of ten, but about one magnetic run in fifty ended in another state."}, "notes": ["The hull is built from a list of measured and predicted phases of these elements, in the same method. Most of those were relaxed by a learned potential and then loosely by DFT, which in a few left the potential's cell as it was.", "In our tests the cohesive energies of 22 transition metals missed by 0.4 eV per atom on average, and a compound carries its elements' errors in proportion.", "The formation energy leaves out zero-point energy, which matters with so much hydrogen.", "The cohesive energy is relative to free atoms, and not to free molecules.", "An organic compound can lie far above the hull and still keep, since its bonds change only over high barriers.", "The groups are judged by their atoms' distances, and leave out bonds to metals.", "A label such as H1 counts that element's sites, in the structure's order.", "The formation energy is relative to N₂ molecules, H₂ molecules, fcc Pd (ferromagnetic in r²SCAN+rVV10, unlike the real metal; the moments lower that metal by about 10 meV per Pd atom), graphite and Cl₂ molecules.", "Our list of phases has no other structure of this formula, so none was compared.", "In a crystal of molecules, the gap in r²SCAN+rVV10 was typically 35 to 45% narrower than by G₀W₀ in our tests."], "values": {"formation_energy_eV_per_atom": -0.148, "energy_above_hull_meV_per_atom": 187, "cohesive_energy_eV_per_atom": 4.72, "band_gap_eV": 2.76, "gap_is_direct": true, "least_direct_gap_eV": 2.76, "density_g_per_cm3": 1.93, "volume_Å3_per_atom": 10.07, "magnetic_order": "none", "covalent_groups_of_non_metals_per_formula_unit": {"C6H7N": 2}, "dimensions_of_bonding": 0, "is_polar": false, "nearest_neighbours_Å": {"H–C": 1.08, "N–C": 1.34, "C–C": 1.38, "N–Pd": 2.02, "Pd–Cl": 2.31}, "neighbours": {"N": "2 C at 1.34 Å (120° apart) and 1 Pd at 2.02 Å", "H1, H2, H3, H4, H5, H6 and H7": "1 C at 1.08 to 1.09 Å", "Pd": "2 N at 2.02 Å (180° apart) and 2 Cl at 2.31 Å [PdN₂Cl₂ square]", "C1 and C6": "1 H at 1.08 Å, 1 N at 1.34 Å and 1 C at 1.38 to 1.39 Å (N–C–C 121 to 123°)", "C2": "3 H at 1.09 Å and 1 C at 1.49 Å", "C3 and C5": "1 H at 1.08 Å and 2 C at 1.38 to 1.39 Å (C–C–C 119 to 120°)", "C4": "3 C (2 at 1.39 and 1 at 1.49 Å)", "Cl": "1 Pd at 2.31 Å"}, "lowest_mixture_of_other_formulas": [{"formula": "NH4Cl", "space_group": "P-43m", "share_of_atoms": 0.387, "formation_energy_eV_per_atom": -0.706, "structure_is_from": "the Materials Project"}, {"formula": "C", "share_of_atoms": 0.339}, {"formula": "CH4", "space_group": "I-43m", "share_of_atoms": 0.242, "formation_energy_eV_per_atom": -0.258, "structure_is_from": "the Materials Project"}, {"formula": "Pd", "share_of_atoms": 0.032}], "energy_above_that_mixture_meV_per_atom": 187}, "measured": ["Measured at 100 K: a = 5.744 Å, b = 7.288 Å, c = 8.465 Å, α = 69.08°, β = 79.74° and γ = 83.76° (Krogul et al., Dalton transactions, 2012; COD 7017761). The relaxed volume is 4.0% smaller. In the measured cell, the relaxed fractional coordinates put every atom but H within 0.08 Å of its measured place, and every H within 0.24 Å. A measured place of H is often rough, above all where it was found with X-rays, which hardly see H and put it too near the atom that it is bonded to.", "Measured: volume 10.49 Å³/atom (100 K, diffraction)."], "structure": {"cell": {"a": 5.662, "b": 7.127, "c": 8.368, "alpha": 69.81, "beta": 80.12, "gamma": 85.42}, "sites": [["N", "2i", 0.2612, 0.8763, 0.8692], ["H", "2i", 0.071, 0.9434, 0.6669], ["H", "2i", 0.1876, 0.6648, 0.4837], ["H", "2i", 0.2129, 0.3703, 0.0889], ["H", "2i", 0.2689, 0.3899, 0.3722], ["H", "2i", 0.2968, 0.9062, 0.3709], ["H", "2i", 0.4714, 0.7968, 0.0634], ["H", "2i", 0.4952, 0.6976, 0.3943], ["Pd", "1a", 0, 0, 0], ["C", "2i", 0.2315, 0.8694, 0.716], ["C", "2i", 0.3415, 0.7594, 0.4594], ["C", "2i", 0.3686, 0.3024, 0.1482], ["C", "2i", 0.3937, 0.7726, 0.6241], ["C", "2i", 0.4013, 0.3131, 0.3054], ["C", "2i", 0.4574, 0.7914, 0.9376], ["Cl", "2i", 0.0722, 0.3122, 0.7935]], "relaxed_in": "r²SCAN+rVV10", "before_relaxation": {"source": "a measured one from the Crystallography Open Database", "space_group": "P-1", "cell": {"a": 5.744, "b": 7.288, "c": 8.465, "alpha": 69.08, "beta": 79.74, "gamma": 83.76}, "sites": [["N", "2i", 0.26, 0.8733, 0.8729], ["H", "2i", 0.091, 0.925, 0.679], ["H", "2i", 0.217, 0.673, 0.487], ["H", "2i", 0.23, 0.361, 0.093], ["H", "2i", 0.286, 0.377, 0.355], ["H", "2i", 0.298, 0.878, 0.396], ["H", "2i", 0.475, 0.796, 0.048], ["H", "2i", 0.478, 0.714, 0.409], ["Pd", "1a", 0, 0, 0], ["C", "2i", 0.2312, 0.8651, 0.7214], ["C", "2i", 0.3437, 0.7586, 0.4666], ["C", "2i", 0.3675, 0.3025, 0.1452], ["C", "2i", 0.3949, 0.7703, 0.6306], ["C", "2i", 0.3999, 0.313, 0.3004], ["C", "2i", 0.458, 0.79, 0.9398], ["Cl", "2i", 0.0705, 0.3032, 0.7925]]}}, "notes_on_the_results": {"notes": ["DFT reaches this structure both by itself and after a learned potential has taken the relaxation's first steps. No distortion of lower symmetry was looked for, except any that an order of spins or orbitals brings, so the crystal may be unstable against one.", "The strongest bonds, judged by their lengths, form separate PdC₁₂N₂H₁₄Cl₂ groups, and the shortest contact between those is H–H at 2.28 Å. Between atoms other than H it is C–C at 3.30 Å.", "No moments survive from a start with parallel spins.", "The band gap is direct, at the zone-boundary point k = (0.5, 0, 0). The valence bands are as high at the zone-boundary point k = (0, 0.5, 0.5), to within 0.01 eV. Here k is in the reciprocal axes of the conventional cell."]}, "run_times": {"relaxation_and_ground_state": ["The learned potential PET-MAD, first guess at the structure, which DFT may not use (31 atoms): 15 s on 4 vCPUs (AMD EPYC).", "r²SCAN+rVV10 single point, 2 runs (31 atoms, spin-polarised): 6 s (36 k-points) and 9 s (30 k-points) on 16 vCPUs (AMD EPYC).", "r²SCAN+rVV10 relaxation, 4 runs (31 atoms): from 12 s (24 k-points, 9 steps) to 18 s (30 k-points, 13 steps) on 16 vCPUs (AMD EPYC), summing to 57 s.", "r²SCAN+rVV10 single point with band energies, 2 runs (31 atoms, 36 k-points): 8 s (bands at 30 k-points) and 9 s (bands at 140 k-points) on 16 vCPUs (AMD EPYC).", "Together these used 25 vCPU-minutes."]}}